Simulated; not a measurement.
{"formula": "MgBeSi2As4", "space_group": "I-4", "property": "band gap", "method": {"name": "HSE06, without phonons or spin–orbit coupling, but for the values that name the coupling", "program": "dft", "known_error": "In our tests on 150 semiconductors to which it gave 1 to 4 eV, HSE06 missed the measured gap by 0.3 eV on average, and was up to about 1 eV too narrow in ionic ones."}, "notes": ["In our tests on 16 gaps under 4 eV, HSE06 with the coupling was 0.2 eV narrower than measured on average, and it can be 1 eV narrower in an ionic crystal."], "values": {"band_gap_eV": 1.79, "gap_type": "direct", "valence_top_at": "Γ", "conduction_bottom_at": "Γ", "least_direct_gap_eV": 1.79, "band_gap_with_spin_orbit_eV": 1.69}, "structure": {"cell": {"a": 5.576, "c": 10.884}, "sites": [["Mg", "2a", 0, 0, 0], ["Be", "2c", 0, 0.5, 0.25], ["Si", "2b", 0, 0, 0.5], ["Si", "2d", 0, 0.5, 0.75], ["As", "8g", 0.2299, 0.2408, 0.3665]], "relaxed_in": "r²SCAN", "starting_structure": "a calculated one from the Open Quantum Materials Database"}, "ground_state": {"method": "r²SCAN", "program": "dft", "energy_above_hull_meV_per_atom": 47, "band_gap_eV": 1.48, "magnetic_order": "none"}, "notes_on_the_results": {"notes": ["The gap with spin–orbit coupling is HSE06's, less the 0.10 eV that the coupling takes from the gap in r²SCAN on this structure."]}, "run_times": {"this_property": ["HSE06 single point with band energies (8 atoms, 5×5×5 k-mesh, bands at 4 k-points): 33 s on 16 vCPUs (AMD EPYC).", "r²SCAN+SOC single point with band energies (8 atoms, 4×4×4 k-mesh, with a search for the band edges over many further k-points): 16 s on 16 vCPUs (AMD EPYC).", "Together these used 13 vCPU-minutes.", "Of these, the runs added for a study of the band edges with spin–orbit coupling (methods run: r²SCAN+SOC) used 4.3 vCPU-minutes.", "A calculation may also rest on runs that weren't added for it."]}}